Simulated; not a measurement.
{"formula": "Ca4AgAu3", "space_group": "I4/mmm", "property": "plasma frequency and Fermi velocity", "method": {"name": "r²SCAN", "program": "The DFT code and BoltzTraP2 26.3.1", "known_error": "In our tests on 28 metals, its plasma frequencies missed the measured ones by 13% in the median and were mostly too high, most of all in the magnets Fe and FeSn, at 1.7 and 2.6 times the measured."}, "notes": ["BoltzTraP2 interpolated the bands from 5061 irreducible k-points. The sums over the Fermi surface are at 300 K, without spin–orbit coupling. The plasma frequency is Drude's, unscreened. All electrons are taken to have one mean free path λ, which isn't calculated. Correlations that make electrons heavier are left out."], "values": {"plasma_frequency_eV": 6.07, "rms_fermi_velocity_1e5_m_per_s": 7.0, "resistivity_times_mean_free_path_1e-16_ohm_m2": 10.2, "lowest_plasma_frequency_eV": 5.97, "highest_plasma_frequency_eV": 6.12, "resistivity_times_mean_free_path_along_best_axis_1e-16_ohm_m2": 9.99, "resistivity_times_mean_free_path_along_worst_axis_1e-16_ohm_m2": 10.5}, "structure": {"cell": {"a": 5.118, "c": 14.5}, "sites": [["Ca", "8g", 0, 0.5, 0.1272], ["Ag", "2a", 0, 0, 0], ["Au", "2b", 0, 0, 0.5], ["Au", "4e", 0, 0, 0.2463]], "relaxed_in": "r²SCAN", "starting_structure": "a calculated one from the Alexandria database"}, "ground_state": {"method": "r²SCAN", "program": "dft", "energy_above_hull_meV_per_atom": 35, "magnetic_order": "none"}, "notes_on_the_results": {"notes": ["The plasma frequency is 6.12 eV in the ab plane and 5.97 along c, with a root mean square of 6.07. On their own k-mesh, these sums have 0.68 states per eV and atom at the Fermi level.", "The resistivity times λ is 9.99 × 10⁻¹⁶ Ω m² in the ab plane and 10.5 along c, with a harmonic mean of 10.2.", "The remaining notes are on the crystal's structure and ground state.", "Another structure of this formula, one from Alexandria in space group Pmm2, lies 31 meV per atom below the crystal."]}, "run_times": {"this_property": ["r²SCAN single point with band energies, 2 runs (8 atoms, 243 k-points): 23 s (bands at 46 k-points) and 37 s (bands at 108 k-points) on 4 vCPUs (Intel Xeon).", "r²SCAN single point with band energies, 13 runs (8 atoms, 243 k-points): from 9 s (bands at 264 k-points) to 39 s (bands at 1,265 k-points) on 16 vCPUs (Intel Xeon), summing to 4.7 min.", "BoltzTraP2, band interpolation and Boltzmann transport, 5 runs (8 atoms): from 8 s (6 bands, 46 irreducible k-points) to 29 s (6 bands, 1,724 irreducible k-points) on 4 vCPUs (AMD EPYC), summing to 68 s.", "BoltzTraP2, band interpolation and Boltzmann transport (8 atoms, 6 bands, 5,061 irreducible k-points): 1.9 min on 32 vCPUs (AMD EPYC).", "Together these used 2.4 vCPU-hours."]}}